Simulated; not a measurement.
{"formula": "Cs3AsS4", "space_group": "Pnma", "property": "point defect", "of": {"defect": "As on S's site", "site": ["S", "8d", 0.1682, 0.5948, 0.9551]}, "method": {"name": "HSE06 supercell at one k-point, with the atoms held where r²SCAN+rVV10 left them after a search in PBEsol, and corrected for its size", "program": "VASP 6.6.1, with our DFT code for the band gap and the permittivities, and pydefect 0.10.1 for the correction"}, "notes": ["Charges from +3 to −1 were calculated, in a supercell of 64 atoms whose images lie 13.7 Å apart. There, at one mean-value k-point, away from Γ, VASP relaxed 17 defect structures with PBEsol, and then, with r²SCAN+rVV10, the best at each charge that the defect held. A relaxation stops, often at its first step in the second functional, once it is predicted to gain under 4 meV more in the first or 8 meV in the second, and that gain is counted. One that runs out of steps may have up to 50 meV left. The size correction (after Kumagai and Oba) uses a static permittivity of 6.5 to 8.5 by axis. Of three sites it is on the one that is lowest at a charge of −1, by 0.18 and 0.33 eV in PBEsol. Its other charges were started only there, and on another site its levels may differ.", "The remaining notes are on the crystal's structure and ground state.", "The gap in r²SCAN+rVV10 is typically 20 to 30% too narrow, by our tests."], "caution": "Some of these results are doubtful; see the notes after them.", "values": {"stable_charges": null, "transition_levels": null}, "structure": {"cell": {"a": 9.691, "b": 11.579, "c": 9.68}, "sites": [["Cs", "4c", 0.1577, 0.25, 0.0938], ["Cs", "8d", 0.0373, 0.5391, 0.2956], ["As", "4c", 0.2255, 0.25, 0.522], ["S", "4c", 0.018, 0.25, 0.4343], ["S", "4c", 0.2129, 0.25, 0.746], ["S", "8d", 0.1682, 0.5948, 0.9551]], "relaxed_in": "r²SCAN+rVV10", "starting_structure": "a calculated one from the Alexandria database"}, "ground_state": {"method": "r²SCAN+rVV10", "program": "our DFT code", "energy_above_hull_meV_per_atom": 0, "magnetic_order": "none"}, "notes_on_the_results": {"notes": ["VASP then ran HSE06 on five of the defect's structures and on the perfect cell, with the atoms held. Those are the states that were stable in r²SCAN or might become so, and the hybrid hasn't tested any other charge. The valence-band top is the perfect cell's highest level, moved by r²SCAN's step from its k-point to the true top, and the gap of 3.5 eV is HSE06's by our DFT code.", "Its levels in HSE06 aren't settled, since not every run finished soundly.", "Counting from the valence-band top, the study from r²SCAN+rVV10's energies, in the same gap, has (+2/+1) at 0.19 eV; (+1/0) at 1.26 eV; (0/−1) at 2.19 eV.", "These further numbers aren't settled. By HSE06's own states, at +2, +1, 0 and −1, (+2/+1) lies 0.14 eV above the valence-band top, (+1/0) lies 1.41 eV above the valence-band top and (0/−1) lies 1.24 eV below the conduction-band bottom."], "on_the_method": {"known_error": "This sort of defect wasn't checked systematically, but donors' levels deeper than 0.1 eV were 0.3 eV from measured ones on average, and anion vacancies' 0.5 eV."}}, "run_times": {"this_property": ["Our DFT code, r²SCAN single point (32 atoms, 8 k-points): 21 s on 4 vCPUs (Intel Xeon).", "Our DFT code, r²SCAN single point (32 atoms, 36 k-points): 8 s on 16 vCPUs (AMD EPYC).", "Our DFT code, r²SCAN single point with band energies, 3 runs (32 atoms): from 9 s (3×3×3 k-mesh, bands at 4 k-points) to 41 s (8 k-points, bands at 46 k-points) on 16 vCPUs, summing to 64 s.", "Our DFT code, HSE06 single point (32 atoms, 4 k-points): 92 s on 32 vCPUs (Intel Xeon).", "Our DFT code, r²SCAN DFPT Γ-point phonons, permittivity and Born charges with their ground state (32 atoms, 3×3×3 k-mesh, further k-points of its own for the field's response): 3.9 min on 16 vCPUs (Intel Xeon).", "pydefect, finite-size charge corrections, 21 runs: 2 to 4 s each on 4 vCPUs (AMD EPYC), summing to 59 s.", "Its runs, timed or not, include those on the perfect crystal, and the semilocal search for the defect's structures."]}}